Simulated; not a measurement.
{"formula": "C7H8BiBr3Te", "space_group": "P2_1/c", "property": "effective masses", "method": {"name": "r²SCAN+rVV10 without spin–orbit coupling or phonons, as the bare bands' conductivity masses, averaged over each edge's carriers at 300 K", "program": "The DFT code and BoltzTraP2 26.3.1"}, "notes": ["A carrier's mass is the harmonic mean over directions.", "The distance to the next band is the least at one k-point, among the states within 0.1 eV of the edge.", "Spin–orbit coupling on its heavy atoms can change the masses markedly.", "Spin–orbit coupling splits a degenerate valence top, and can make the holes' density-of-states mass lighter.", "Values are capped at 50 mₑ. A heavier mass is only rough, and the interpolation's noise can make it far too light.", "Coordinates of k are in the reciprocal axes of the conventional cell.", "The remaining notes are on the crystal's structure and ground state.", "Without spin–orbit coupling, the gap in r²SCAN+rVV10 of a compound of Pb, Bi or Po can be far wider than the real one, as it is in PbTe and Bi₂Te₃.", "With spin–orbit coupling a gap in r²SCAN+rVV10 is usually too narrow, so it needn't be nearer the real one than the gap without."], "caution": "Some of these results are doubtful; see the notes after them.", "values": {"electron_mass_mₑ": 1.6, "electron_masses_by_direction_mₑ": {"along a": 0.79, "along b": 1.5, "normal to the ab plane": "over 50"}, "electron_density_of_states_mass_mₑ": 2.5, "effective_density_of_conduction_states_at_300_K_per_cm3": 9.8e+19, "conduction_bottom_at": "near k = (0, 0.47, 0)", "distance_to_the_next_conduction_band_eV": 0.0, "hole_mass_mₑ": 9.6, "hole_masses_by_direction_mₑ": {"along b": 4.6, "at 20° from c": 13, "at 20° from the normal to the bc plane": "over 50"}, "hole_density_of_states_mass_mₑ": 11, "effective_density_of_valence_states_at_300_K_per_cm3": 8.6e+20, "valence_top_at": "zone-boundary point k = (0.5, 0.5, 0)", "distance_to_the_next_valence_band_eV": 0.0}, "structure": {"cell": {"a": 8.417, "b": 6.745, "c": 22.68, "beta": 100.33}, "sites": [["Bi", "4e", 0.0197, 0.2437, 0.4475], ["C", "4e", 0.1391, 0.621, 0.3335], ["C", "4e", 0.256, 0.2135, 0.2812], ["C", "4e", 0.2916, 0.0619, 0.2441], ["C", "4e", 0.3389, 0.2223, 0.3401], ["C", "4e", 0.4074, 0.58, 0.7656], ["C", "4e", 0.4558, 0.0814, 0.362], ["C", "4e", 0.4893, 0.5702, 0.8245], ["H", "4e", 0.0372, 0.5275, 0.3148], ["H", "4e", 0.2069, 0.668, 0.2994], ["H", "4e", 0.1657, 0.1775, 0.7635], ["H", "4e", 0.1005, 0.7517, 0.8567], ["H", "4e", 0.2295, 0.0555, 0.198], ["H", "4e", 0.4186, 0.1785, 0.6586], ["H", "4e", 0.4331, 0.698, 0.7363], ["H", "4e", 0.4779, 0.589, 0.0923], ["Te", "4e", 0.2981, 0.0461, 0.8987], ["Br", "4e", 0.1018, 0.6087, 0.1627], ["Br", "4e", 0.1788, 0.0887, 0.069], ["Br", "4e", 0.2378, 0.5829, 0.9815]], "relaxed_in": "r²SCAN+rVV10", "starting_structure": "a measured one from the Crystallography Open Database"}, "ground_state": {"method": "r²SCAN+rVV10", "program": "dft", "energy_above_hull_meV_per_atom": 131, "magnetic_order": "none"}, "notes_on_the_results": {"notes": ["Electrons, whose edge lies at a point near k = (0, 0.47, 0): 0.79 mₑ along a, 1.54 along b and 410 normal to the ab plane, with a harmonic mean of 1.57. Their density-of-states mass, with all bands and valleys, is 2.48 mₑ. Two bands meet at the edge, to within 5 meV.", "The valence band comes within 0.02 eV of its top at a point near k = (0, 0.47, 0) too.", "Holes, whose edge lies at the zone-boundary point k = (0.5, 0.5, 0): 4.59 mₑ along b, 13.0 at 20° from c and 55 at 20° from the normal to the bc plane, with a harmonic mean of 9.58. Their band comes within 0.02 eV of that edge at a point near k = (0, 0.47, 0), where the gap counts as direct. Their density-of-states mass, with all bands and valleys, is 10.5 mₑ. Two bands meet at the edge, to within 5 meV.", "With spin–orbit coupling the conduction bottom is at Γ, so the electrons' masses may differ from these.", "The remaining notes are on the crystal's structure and ground state.", "The ground state's band edges weren't searched for again with spin–orbit coupling, so its gap with that may be too wide."], "on_the_method": {"known_error": "We have no test on bands as narrow as its holes', whose masses depend strongly on the functional, and whose real carriers often hop as small polarons."}}, "run_times": {"this_property": ["r²SCAN+rVV10 single point with band energies, 5 runs (80 atoms, 12 k-points): from 21 s (bands at 18 k-points) to 2.6 min (bands at 320 k-points) on 16 vCPUs (AMD EPYC), summing to 8.7 min.", "BoltzTraP2, band interpolation and Boltzmann transport (80 atoms, 10 bands, 274 irreducible k-points): 3 s on 4 vCPUs (Intel Xeon).", "Together these used 2.3 vCPU-hours."]}}